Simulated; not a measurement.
{"formula": "Sr2Rh3PtSn4", "space_group": "P-4m2", "property": "plasma frequency and Fermi velocity", "method": {"name": "r²SCAN", "program": "The DFT code and BoltzTraP2 26.3.1", "known_error": "In our tests on 28 metals, its plasma frequencies missed the measured ones by 13% in the median and were mostly too high, most of all in the magnets Fe and FeSn, at 1.7 and 2.6 times the measured."}, "notes": ["BoltzTraP2 interpolated the bands from 228 irreducible k-points. The sums over the Fermi surface are at 300 K, without spin–orbit coupling. The plasma frequency is Drude's, unscreened. All electrons are taken to have one mean free path λ, which isn't calculated. Correlations that make electrons heavier are left out."], "values": {"plasma_frequency_eV": 3.99, "rms_fermi_velocity_1e5_m_per_s": 4.4, "resistivity_times_mean_free_path_1e-16_ohm_m2": 14.5, "lowest_plasma_frequency_eV": 2.45, "highest_plasma_frequency_eV": 4.56, "resistivity_times_mean_free_path_along_best_axis_1e-16_ohm_m2": 11.1, "resistivity_times_mean_free_path_along_worst_axis_1e-16_ohm_m2": 37.7}, "structure": {"cell": {"a": 4.616, "c": 10.552}, "sites": [["Sr", "2g", 0, 0.5, 0.2439], ["Rh", "1a", 0, 0, 0], ["Rh", "2g", 0, 0.5, 0.6266], ["Pt", "1b", 0.5, 0.5, 0], ["Sn", "1c", 0.5, 0.5, 0.5], ["Sn", "1d", 0, 0, 0.5], ["Sn", "2g", 0, 0.5, 0.8744]], "relaxed_in": "r²SCAN", "starting_structure": "a calculated one from the Alexandria database"}, "ground_state": {"method": "r²SCAN", "program": "dft", "energy_above_hull_meV_per_atom": 39, "magnetic_order": "none"}, "notes_on_the_results": {"notes": ["The plasma frequency is 4.56 eV in the ab plane and 2.45 along c, with a root mean square of 3.99. On their own k-mesh, these sums have 0.71 states per eV and atom at the Fermi level.", "The resistivity times λ is 11.1 × 10⁻¹⁶ Ω m² in the ab plane and 37.7 along c, with a harmonic mean of 14.5."]}, "run_times": {"this_property": ["r²SCAN single point with band energies (10 atoms, 196 k-points, bands at 40 k-points): 28 s on 4 vCPUs (AMD EPYC).", "r²SCAN single point with band energies, 4 runs (10 atoms, 196 k-points): from 10 s (bands at 105 k-points) to 41 s (bands at 320 k-points) on 16 vCPUs (AMD EPYC), summing to 1.8 min.", "BoltzTraP2, band interpolation and Boltzmann transport, 3 runs (10 atoms, 9 bands): from 4 s (40 irreducible k-points) to 5 s (228 irreducible k-points) on 4 vCPUs (Intel Xeon), summing to 13 s.", "Together these used 31 vCPU-minutes."]}}